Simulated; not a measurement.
{"formula": "CdZnAsI", "space_group": "R3m", "property": "orbital make-up of the electronic states", "method": {"name": "r²SCAN+rVV10, with Löwdin's projections of the states", "program": "our DFT code", "known_error": "In our tests on 61 crystals, our DFT code and VASP agreed within 0.05 eV on a centre and 1 point on a share nine times in ten, but another choice of orbitals often changes a share by 10 to 60% of itself, and typically moves a centre by 0.1 eV, or by 0.3 for an early metal's d and 0.7 for a metal's p."}, "notes": ["Our DFT code projects the states on free atoms' orbitals, made orthogonal by Löwdin's method, and our own script averages over energy, so counts and shares are approximate.", "A shell's centre is the mean energy of the middle 80% of its filled states, over all its element's atoms, and its marks are the means around their 10% and 90% points. Its count includes its share of the bonds, so a formally empty shell has one too.", "In our tests against measurement (in arXiv:1505.05245 and arXiv:2007.11150), r²SCAN put the d states of Zn and Cd 1.6 to 3.2 eV too high.", "Energies are from the valence-band top, and states are counted down to −17 eV. A shell may have gaps between its marks, so its centre is a mean and needn't be a level. Weight in a distant band can pull a mark far out, and the centre too.", "The shares of the highest filled and the lowest empty state are means over any states that are degenerate with them. Those within 0.3 eV can differ, since a flatter band nearby can outweigh that state.", "These states are calculated without spin–orbit coupling, which would split I 5p."], "caution": "Some of these results are doubtful; see the notes after them.", "values": {"filled_shells": {"Cd 4d": {"electrons_per_atom": 10.0, "centre_eV": -9.42, "lower_mark_eV": -9.6, "upper_mark_eV": -9.2}, "Zn 3d": {"electrons_per_atom": 10.0, "centre_eV": -6.97, "lower_mark_eV": -7.1, "upper_mark_eV": -6.7}, "As 4s": {"electrons_per_atom": 1.8, "centre_eV": -10.74, "lower_mark_eV": -11.6, "upper_mark_eV": -5.8}, "As 4p": {"electrons_per_atom": 4.5, "centre_eV": -2.46, "lower_mark_eV": -5.4, "upper_mark_eV": -0.9}, "I 5p": {"electrons_per_atom": 5.5, "centre_eV": -3.83, "lower_mark_eV": -5.5, "upper_mark_eV": -2.3}}, "shares_within_0.3_eV_of_the_valence_band_top_percent": {"As 4p": 86, "Zn 3d": 5, "I 5p": 1, "the rest": 7}, "shares_within_0.3_eV_of_the_conduction_band_bottom_percent": {"As 4p": 18, "I 5p": 10, "As 4s": 10, "the rest": 62}, "shares_of_the_highest_filled_state_percent": {"As 4p": 87, "Zn 3d": 5, "I 5p": 1, "the rest": 7}, "shares_of_the_lowest_empty_state_percent": {"As 4s": 14, "As 4p": 13, "I 5p": 7, "the rest": 65}}, "structure": {"cell": {"a": 4.199, "c": 22.648}, "sites": [["Cd", "3a", 0, 0, 0], ["Zn", "3a", 0, 0, 0.2205], ["As", "3a", 0, 0, 0.8878], ["I", "3a", 0, 0, 0.4074]], "relaxed_in": "r²SCAN+rVV10", "starting_structure": "a calculated one from the Alexandria database"}, "ground_state": {"method": "r²SCAN+rVV10", "program": "our DFT code", "energy_above_hull_meV_per_atom": 49, "magnetic_order": "none"}, "notes_on_the_results": {"notes": ["The rest of the states lies in shells that aren't named, such as most elements' outer s, or in no orbital, as between the atoms. At the conduction-band bottom it is so large that the named shells are a poor description. Most metals' empty p shells aren't projected on, so their neighbours' counts and shares take in part of that weight.", "The remaining notes are on the crystal's structure and ground state.", "The crystal's relaxation moved far from the starting structure.", "The crystal's relaxation began in space group Cm with 4 atoms in the primitive cell, and ended within 0.03 Å of the higher symmetry of space group R3m.", "At its size, the gap in r²SCAN+rVV10 is typically 20 to 40% too narrow, by our tests, and can be under half the real one."]}, "run_times": {"this_property": ["Our DFT code, r²SCAN+rVV10 single point with density of states (4 atoms, 256 k-points, 2,048-point k-mesh for the density of states): 28 s on 16 vCPUs (Intel Xeon)."]}}